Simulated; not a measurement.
{"molecule": "GaMe2(NEtMe)", "what": "The cross section and rate for the ionisation of (ethylmethylamido)dimethylgallium by electrons, with its polarisability, in the gas", "formula": "C5H14GaN", "ligands": {"Me": "methyl", "NEtMe": "ethylmethylamido"}, "about": "Each species is calculated as one molecule in vacuum, in its lowest form found. Molecules are chosen to fill series, and some have never been made.", "series": ["The ions of MMe2(NEtMe), in the gas", "The ions of Ga(NEtMe)X2, in the gas", "The ions of GaMe2X, in the gas", "The ions of GaMe₃₋ₙ(NEtMe)ₙ, in the gas"], "method": {"structure": "The lowest form found of the neutral, a singlet, from starts that the learned potential OrbMol-v2 proposed. It was relaxed in ωB97X-D3(BJ), in PySCF.", "cross_section": "The binary-encounter-Bethe (BEB) model of Kim and Rudd (Phys. Rev. A 50, 3954), a formula with no fitted constant, on the binding and kinetic energies of Hartree–Fock orbitals from PySCF 2.15.1. Those are in def2-TZVP. The level with the largest share (99%) of the orbital that ωB97X-D3(BJ)'s ion lacks is moved to ωB97M-V's vertical ionisation energy, as is any that lies above that, and the others keep Hartree–Fock's energies, which are often too deep. The rates depend strongly on those levels, so they're rougher than the peak. It's the total over all the ions that a collision gives, but leaves out excitation followed by autoionisation. Orbitals of like energies are listed together. Atoms beyond Ne have that basis uncontracted, and SBKJC core potentials, after Huo and Kim (Chem. Phys. Lett. 319, 576). Ionisation from those cores is left out.", "on_G₀W₀'s_levels": "The same sum, on ωB97X-D3(BJ)'s orbitals in that basis, with their binding energies from PySCF's G₀W₀ (density-fitted, by analytic continuation), and with no level moved. Each estimates a band of the photoelectron spectrum, without spin–orbit coupling, though beyond about 20 eV a real band often breaks up into satellites. Levels that DFT puts deeper than 40 eV only keep DFT's energies, and are marked so. A level's make-up is Löwdin's, in the free atoms' orbitals.", "dipole_and_polarisability": "ωB97M-V without its VV10 term, in PySCF, with all electrons in x2c-TZVPPall and diffuse functions. The polarisability is the electronic part alone, from the dipole in small static fields."}, "checks_against_measurements": ["On 13 measured peak cross sections of main-group molecules (etchants, CO2 and halides of Si, Ga, Ge and Sn), BEB on Hartree–Fock's levels is off by a mean of 1.54 Å² (20.6%), and it misses the limits that were set beforehand (20% in values, 50% in their differences, and 85% of those with the right sign). Its mean signed error is -9.8%, and its largest is 3.71 Å². Its differences between related molecules are 38% off, and 10 of the 11 that are clearly not zero have the right sign. On those 13, BEB on G₀W₀'s levels is off by 22.7%, and misses the limits too. On 7 more (alcohols, oxides of nitrogen and C2H2), which are too few to judge, the two are off by 12.5% and 20.6%, or 16.1% and 19.5% with a rough value for SiMe4.", "The rates, and the cross sections away from the peak, aren't checked.", "On 240 measured photoelectron bands up to 20 eV, of 50 small closed-shell molecules with no metal (matched in order), G₀W₀ is off by a mean of 0.24 eV (1.6%) and at most 1.0 eV, which passes the limit of 3% that was set beforehand. On 58 measured first bands of closed shells, many with heavy atoms, G₀W₀ is off by a mean of 0.15 eV (1.3%) and at most 0.5 eV, which passes the limit of 3% that was set beforehand. Radicals' aren't checked.", "On 16 measured polarisabilities (of hydrides, halides, three metallocenes and OsO4), ωB97M-V is off by a mean of 0.31 Å³ (3.6%), which passes the limit of 6% that was set beforehand, as do its trends. It had no case like this one, so this counts as unchecked."], "vertical_ionisation_energy_eV": {"ωB97M-V": 7.81, "PBE0-D3(BJ)": 7.66, "r²SCAN-D4": 7.6, "B2GP-PLYP-D3(BJ)": 7.83, "CCSD(T)": 7.92}, "Hartree–Fock_orbitals_[binding_eV,kinetic_eV,electrons]": [[9.0, 42.3, 2, "moved to the ionisation energy"], [10.5, 34.8, 2], [11.4, 43.1, 2], [12.9, 31.4, 2], [13.5, 31.1, 2], [13.8, 30.5, 2], [14.4, 27.3, 4], [14.7, 25.7, 6], [15.1, 30.7, 2], [15.7, 29.8, 2], [16.7, 29.0, 2], [17.6, 27.9, 2], [21.3, 39.4, 2], [24.1, 39.9, 2], [24.8, 37.2, 4], [27.0, 38.8, 2], [30.7, 265.6, 2], [31.1, 347.3, 8], [32.3, 125.2, 2], [122.2, 166.7, 6], [178.2, 88.6, 2], [305.2, 435.9, 10], [422.3, 601.9, 2]], "BEB_cross_section_Å²": {"8 eV": 0.0359, "10 eV": 0.441, "12 eV": 1.03, "15 eV": 2.5, "20 eV": 6.81, "30 eV": 13.0, "50 eV": 18.2, "70 eV": 19.4, "100 eV": 18.9, "200 eV": 15.2, "500 eV": 9.09, "1000 eV": 5.59}, "its_peak": {"eV": 75, "Å²": 19.4}, "BEB_rate_coefficient_for_Maxwellian_electrons_m³_per_s": {"kT = 2 eV": {"value": 6.3e-16, "with_the_methods'_highest_and_lowest_ionisation_energies": [5.9e-16, 6.9e-16]}, "kT = 3 eV": {"value": 4.2e-15, "with_the_methods'_highest_and_lowest_ionisation_energies": [4.1e-15, 4.4e-15]}, "kT = 5 eV": {"value": 2.5e-14, "with_the_methods'_highest_and_lowest_ionisation_energies": [2.5e-14, 2.6e-14]}, "kT = 10 eV": {"value": 1.3e-13, "with_the_methods'_highest_and_lowest_ionisation_energies": [1.3e-13, 1.3e-13]}}, "on_G₀W₀'s_levels": {"G₀W₀_levels_[binding_eV,kinetic_eV,electrons,make-up]": [[8.1, 43.8, 2, "68% N 2p"], [9.9, 37.3, 2, "73% C 2p"], [10.6, 47.0, 2, "37% C 2p, 32% N 2p"], [12.2, 32.3, 2, "51% C 2p, 41% H 1s"], [12.9, 31.7, 4, "60% C 2p, 30% H 1s"], [13.6, 28.6, 4, "60% C 2p, 36% H 1s"], [13.9, 26.4, 6, "59% C 2p, 35% H 1s"], [14.1, 30.6, 2, "52% C 2p, 20% H 1s"], [14.6, 30.6, 2, "57% C 2p, 22% H 1s"], [15.4, 30.3, 2, "55% C 2p, 21% H 1s"], [16.2, 29.2, 2, "47% C 2p, 21% N 2p"], [19.1, 43.0, 2, "31% H 1s, 26% C 2p"], [21.6, 47.4, 4, "43% C 2s, 34% H 1s"], [22.0, 51.2, 2, "47% C 2s, 36% H 1s"], [23.6, 56.5, 2, "50% C 2s, 26% H 1s"], [25.2, 335.8, 10, "95% Ga 3d"], [27.2, 56.2, 2, "41% N 2s, 26% C 2s"], [104.4, 165.6, 6, "100% Ga 3p", "DFT's"], [155.2, 87.9, 2, "99% Ga 3s", "DFT's"], [279.3, 435.5, 10, "99% C 1s", "DFT's"], [391.3, 601.4, 2, "100% N 1s", "DFT's"]], "BEB_cross_section_Å²": {"10 eV": 0.348, "12 eV": 1.08, "15 eV": 3.12, "20 eV": 7.97, "30 eV": 14.8, "50 eV": 20.3, "70 eV": 21.4, "100 eV": 20.8, "200 eV": 16.6, "500 eV": 9.95, "1000 eV": 6.12}, "its_peak": {"eV": 74, "Å²": 21.4}, "BEB_rate_coefficient_for_Maxwellian_electrons_m³_per_s": {"kT = 2 eV": 6.5e-16, "kT = 3 eV": 4.7e-15, "kT = 5 eV": 2.9e-14, "kT = 10 eV": 1.5e-13}, "agreement": "Its first level, at 8.12 eV, is 4% above ωB97M-V's vertical ionisation energy. Its peak is 10% above that on Hartree–Fock's levels, and its rate at kT = 3 eV is 12% above theirs."}, "in_ωB97M-V": {"dipole_moment_D": 0.11, "mean_polarisability_Å³": 15.3}, "atoms_in_ωB97X-D3(BJ)_Å": "Ga 0.000 0.000 0.000; C -1.653 0.998 -0.373; H -2.492 0.646 0.245; H -1.513 2.074 -0.178; H -1.941 0.894 -1.432; C 0.252 -1.436 1.320; H 0.959 -1.119 2.104; H 0.673 -2.338 0.848; H -0.694 -1.713 1.809; C 3.096 -1.156 -1.987; C 2.753 -0.209 -0.835; N 1.475 0.467 -0.978; C 1.457 1.506 -1.987; H 4.071 -1.644 -1.818; H 2.329 -1.941 -2.082; H 3.154 -0.623 -2.949; H 3.562 0.543 -0.728; H 2.742 -0.783 0.107; H 2.233 2.272 -1.793; H 1.628 1.120 -3.011; H 0.481 2.016 -1.992", "run_times": ["ωB97X-D3(BJ) relaxations of a neutral species, with its vibrations, and its single points in four functionals and with spin–orbit coupling, and its ions at that structure, its Hartree–Fock orbitals and its dipole in small fields, in PySCF (21 atoms): 673 s on 8 vCPUs (AMD EPYC).", "ωB97X-D3(BJ) single points of a neutral and its cation, with the neutral's Hartree–Fock orbitals and G0W0 levels, in PySCF (21 atoms): 241 s on 8 vCPUs (AMD EPYC)."]}